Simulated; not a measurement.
{"material": "amorphous HfAl₂O₅", "defect": "Mg in place of Al", "method": "These results are calculated by density functional theory, in the hybrid HSE06 unless a key names another functional. The film is modelled by 6 periodic cells, with no surface, which were chosen from 8 for a low energy and a wide gap. First the learned potential PET-MAD-S 1.6 quenched them from the melt at about 70 K/ps, with springs to keep hot anions from pairing. r²SCAN then aged each by keeping whichever of over 100 local disturbances lowered it, and r²SCAN+rVV10 relaxed it to zero stress. Plain r²SCAN then relaxed its atoms once more. Each site is a random Al atom of a cell. The film only relaxes about the defect, and isn't melted or annealed with it, so an impurity that was there during growth may be bonded otherwise. Our plane-wave PAW DFT code relaxed each charge at fixed volume and spin, first in r²SCAN (500 eV) from distorted starts and from the neighbouring charges' structures, and then in HSE06 (450 eV) from the best of those, at the k-point (¼, ¼, ¼), with Γ too for the band edges. Spin–orbit coupling and zero-point motion are left out. Charged cells have Kumagai and Oba's correction, and vertical levels that of Gake et al., both in our own code, with the film's dielectric constants from perturbation theory in r²SCAN, at Γ in one to three of its cells.", "known_error": "In our tests, mostly on vacancies, H and main-group guests in oxides and nitrides, a site's thermodynamic level in HSE06 moved by 0.05 eV in VASP at the same structures (root mean square), by 0.2 in a cell four times as large, and by 0.2 with 60% more starts, which moved a mean of six sites by 0.1. Most hardly moved, and a few by 1 eV or more. Those starts moved HSE06's vertical levels by 0.4 eV, and formation energies in both HSE06 and r²SCAN by 0.2, apart from two sites in Si₃N₄. Where we compared them, HSE06's gaps of such cells lay from about 1.5 eV under measured ones (SiO₂ and AlN) to about 1 over (Nb₂O₅), so whether a level near an edge is in a real film's gap isn't settled.", "check_against_measurements": "In HSE06, eleven vertical levels in amorphous oxides were 0.9 eV from measured absorption, photoemission and detrapping energies (root mean square), which misses our bar of 0.6, though an absorption also has the attraction that these leave out. The error in a change was 1.2 eV, against 2.1 for predicting none. HSE06's thermodynamic levels in two silicate glasses failed against redox potentials in melts: under 80% of pairs were in order, and changes were worse than predicting none. A melt compensates each charge and these cells don't, and the errors follow the defect's charge, by about 1 eV for each unit.", "definitions": "A level is the Fermi level at which two relaxed charges are equal in energy, whatever barrier lies between them. A vertical level keeps the atoms of its first charge, and has no attraction between electron and hole. Each method's edges are its own highest filled and lowest empty levels of the same cell with nothing added. They can be tail states, and they and the film's own traps can lie on the miscoordinated atoms that a fast quench leaves. U is the level at which a charge gains an electron less that at which it loses one. It is given only at sites where every carrier is on or beside the defect, and the spin on the Mg changes in both steps with no bond between anions made or broken, so its mean needn't be the difference of the mean levels. A carrier counts as spread if under about half of it lies in a sphere of 15 atoms' volume. So small a cell can't hold a shallow, hydrogen-like state. A state with no unpaired electron is spin-restricted. Each method has its own state of each charge, which is the lowest that it found, except that one with a spread carrier has to be 0.7 eV lower to count, and one with a carrier trapped elsewhere 0.5 eV. Charges that weren't tried can be lower, as the film itself can trap further carriers. A bond is any contact within 0.45 Å of the covalent radii's sum that no third atom bridges at over 80°. Formation energies have the Fermi level at the method's own valence edge, and exchange atoms with hcp Mg and fcc Al. They leave out what the glass itself gained, where undoing the defect shows a gain. If the Mg held all the change, its formal valence would be the charge plus 3.", "charges_tried": ["0", "−1"], "sites": 6, "levels": [{"charges": "0/−1", "above_valence_edge_in_hse06_ev": {"mean": 1.02, "standard_deviation": 0.15, "sites": 6}, "below_conduction_edge_in_hse06_ev": {"mean": 4.71, "standard_deviation": 0.28, "sites": 6}, "above_valence_edge_by_site_in_hse06_ev": [0.85, 0.98, 1.25, 0.88, 1.02, 1.13], "above_valence_edge_where_all_carriers_are_on_or_beside_the_defect_in_hse06_ev": {"mean": 0.99, "standard_deviation": 0.18, "sites": 4}, "above_valence_edge_in_r2scan_ev": {"mean": 0.3, "standard_deviation": 0.15, "sites": 6}, "notes_on_hse06": ["At 4 of the 6 sites the spin changes on the atoms beside the Mg, and hardly on the Mg itself.", "At 2 of the 6 sites a carrier lies mainly on the film's atoms beyond the defect's first neighbours at charge 0, in a trap that the film has anyway or that the defect made."]}], "vertical_levels": [{"from_charge": "0", "to_charge": "−1", "above_valence_edge_in_hse06_ev": {"mean": 2.68, "standard_deviation": 0.33, "sites": 4}, "below_conduction_edge_in_hse06_ev": {"mean": 3.11, "standard_deviation": 0.42, "sites": 4}, "above_valence_edge_by_site_in_hse06_ev": [2.4, 2.61, 3.15, 2.54, null, null], "notes_on_hse06": ["At 2 of the 6 sites there is no value, as a carrier lay away from the defect, the orbital nearest the gap wasn't the defect's, the changed state wasn't found on it, or a calculation failed. The mean leaves such sites out."]}, {"from_charge": "−1", "to_charge": "0", "above_valence_edge_in_hse06_ev": {"mean": -0.1, "sites": 1}, "below_conduction_edge_in_hse06_ev": {"mean": 5.83, "sites": 1}, "above_valence_edge_by_site_in_hse06_ev": [null, null, -0.1, null, null, null], "notes_on_hse06": ["At 5 of the 6 sites there is no value, as a carrier lay away from the defect, the orbital nearest the gap wasn't the defect's, the changed state wasn't found on it, or a calculation failed. The mean leaves such sites out.", "At 1 of the 6 sites it lies within the valence band."]}], "states_in_hse06": [{"charge": "0", "sites_by_where_its_carriers_lie": {"on or beside the defect": 4, "some trapped elsewhere in the film": 2}, "sites_where_it_is_the_lowest_of_the_charges_tried_somewhere_in_the_gap": 6, "sites_by_unpaired_electrons": {"1": 6}, "sites_by_element_with_most_spin": {"O": 6}, "the_guests_spin_and_bonds_are_of": "the 4 of these sites with no carrier elsewhere", "spin_on_the_added_Mg_where_the_state_has_unpaired_electrons": {"mean": 0.0, "standard_deviation": 0.0, "sites": 4}, "bonds_of_the_added_Mg": {"O": {"mean_number": 5.5, "mean_length_angstrom": 2.03}}, "formation_energy_in_r2scan_ev": {"mean": 3.3, "standard_deviation": 0.33, "sites": 6}}, {"charge": "−1", "sites_where_it_is_the_lowest_of_the_charges_tried_somewhere_in_the_gap": 6, "sites_by_unpaired_electrons": {"0": 6}, "bonds_of_the_added_Mg": {"O": {"mean_number": 5.3, "mean_length_angstrom": 2.04}}, "formation_energy_in_r2scan_ev": {"mean": 3.6, "standard_deviation": 0.24, "sites": 6}}], "film": {"cells": 6, "atoms_in_a_cell": {"Al": 28, "Hf": 14, "O": 70}, "atoms_of_all_its_cells_by_number_of_bonds_in_r2scan": {"Al": {"4": 67, "5": 84, "6": 17}, "Hf": {"5": 4, "6": 35, "7": 39, "8": 6}, "O": {"2": 12, "3": 315, "4": 93}}, "density_in_r2scan_rvv10_g_per_cm3": 5.79, "static_dielectric_constant_in_r2scan": 13.41, "electronic_dielectric_constant_in_r2scan": 3.41, "gap_in_hse06_ev": 5.73, "gap_in_r2scan_ev": 4.59, "cells_found_to_trap_one_hole_stably_with_nothing_added_in_hse06": "6 of 6", "level_of_that_hole_above_valence_edge_in_hse06_ev": {"mean": 0.83, "standard_deviation": 0.22, "sites": 6}, "cells_found_to_trap_one_electron_stably_with_nothing_added_in_hse06": "6 of 6", "level_of_that_electron_above_valence_edge_in_hse06_ev": {"mean": 5.22, "standard_deviation": 0.3, "sites": 6}}, "run_times": ["a batch of r²SCAN relaxations in our DFT code, 48 runs (112 atoms): 14 to 688 s each on 16 vCPUs (AMD EPYC).", "a batch of r²SCAN single points in our DFT code, 6 runs (112 atoms): 10 to 14 s each on 16 vCPUs (AMD EPYC).", "a batch of HSE06 relaxations in our DFT code, 24 runs (112 atoms): 80 to 2,455 s each on 16 vCPUs (AMD EPYC).", "a batch of HSE06 single points in our DFT code, 10 runs (112 atoms): 27 to 502 s each on 16 vCPUs (AMD EPYC)."]}